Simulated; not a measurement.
{"formula": "YBi3Ru4O14", "space_group": "R-3m", "property": "relaxed structure and formation energy", "method": {"name": "r²SCAN", "program": "dft", "known_error": "On oxides and halides in our tests, it missed measured formation enthalpies by 0.07 eV per atom and volumes by 1% on average. Its competing phases and elements may have used any of our builds. Put on one zero, their energies agreed within 0.13 meV per atom in nine of ten, but about one magnetic run in fifty ended in another state."}, "notes": ["A learned potential took the relaxation's first steps, and DFT finished it. No distortion of lower symmetry was looked for, except any that an order of spins or orbitals brings, so the crystal may be unstable against one.", "The values with spin–orbit coupling rest on a further run, with no atom moved and the spins started along c. All the others leave it out. In our tests on four compounds of Pb, formation energies lay 0.12 eV per atom below measured enthalpies on average without the coupling, and 0.03 below with it.", "The hull is built from a list of measured and predicted phases of these elements, in the same method. Most of those were relaxed by a learned potential and then loosely by DFT, which in a few left the potential's cell as it was.", "In our tests the cohesive energies of 22 transition metals missed by 0.4 eV per atom on average, and a compound carries its elements' errors in proportion.", "Without spin–orbit coupling, which lowers free atoms of Tl, Pb, Bi and Po, the cohesive energy is too high.", "The states at the Fermi level are averaged over about 0.1 eV.", "A label such as Ru1 counts that element's sites, in the structure's order.", "Our list of phases has no other structure of this formula, so none was compared.", "The relaxed crystal is itself among the listed phases, one from the Materials Project.", "Without a U, r²SCAN can turn an insulating oxide or halide with moments into a metal.", "The magnetic orders were compared without spin–orbit coupling, which is strong on Ru, and can change which is lowest.", "r²SCAN can give a metal moments that are too large, or that the real one lacks, and can choose the wrong order."], "caution": "Some of these results are doubtful; see the notes after them.", "structure": {"cell": {"a": 7.245, "c": 17.956}, "sites": [["Y", "3a", 0, 0, 0], ["Bi", "9d", 0.5, 0, 0.5], ["Ru", "3b", 0, 0, 0.5], ["Ru", "9e", 0.5, 0, 0], ["O", "6c", 0, 0, 0.1201], ["O", "18h", 0.1357, 0.8643, 0.4428], ["O", "18h", 0.1377, 0.8623, 0.6934]], "relaxed_in": "r²SCAN", "before_relaxation": {"source": "a calculated one from the Materials Project", "space_group": "R-3m", "cell": {"a": 7.307, "c": 18.059}, "sites": [["Y", "3a", 0, 0, 0], ["Bi", "9d", 0.5, 0, 0.5], ["Ru", "3b", 0, 0, 0.5], ["Ru", "9e", 0.5, 0, 0], ["O", "6c", 0, 0, 0.1202], ["O", "18h", 0.1363, 0.8637, 0.4433], ["O", "18h", 0.136, 0.864, 0.6937]]}}, "values": {"formation_energy_eV_per_atom": -1.532, "energy_above_hull_meV_per_atom": 8, "cohesive_energy_eV_per_atom": 4.98, "band_gap_eV": 0.0, "states_at_fermi_level_per_eV_per_atom": 0.26, "unenhanced_sommerfeld_coefficient_mJ_per_K2_per_mol_of_atoms": 0.61, "density_g_per_cm3": 8.2, "volume_Å3_per_atom": 12.37, "magnetic_order": "ferrimagnetic", "kind_of_order_is_decided_in_this_method": false, "net_moment_μB_per_formula_unit": 0.3, "formation_energy_with_spin_orbit_eV_per_atom": -1.469, "band_gap_with_spin_orbit_eV": 0.0, "states_at_fermi_level_with_spin_orbit_per_eV_per_atom": 0.26, "dimensions_of_bonding": 3, "is_polar": false, "nearest_neighbours_Å": {"Ru–O": 1.99, "Y–O": 2.16, "Bi–O": 2.25}, "neighbours": {"Y": "8 O (2 at 2.16 and 6 at 2.50 Å, the nearest two 180° apart)", "Bi": "8 O (2 at 2.25, 4 at 2.53 and 2 at 2.54 Å, the nearest two 180° apart)", "Ru1 and Ru2": "6 O at 1.99 to 2.00 Å [RuO₆ octahedron, angles 83 to 97°]", "O1": "1 Y at 2.16 Å and 3 Bi at 2.25 Å", "O2": "2 Ru at 1.99 and 2.00 Å (132° apart) and 2 Bi at 2.53 Å", "O3": "2 Ru at 1.99 Å (131° apart), 1 Y at 2.50 Å and 1 Bi at 2.54 Å"}, "shortest_distances_of_other_pairs_Å": {"Y–Ru": 3.62, "Bi–Bi": 3.62, "Bi–Ru": 3.62, "Ru–Ru": 3.62, "Y–Bi": 3.65}, "lowest_mixture_of_other_formulas": [{"formula": "RuO2", "space_group": "P4_2/mnm", "share_of_atoms": 0.409, "formation_energy_eV_per_atom": -1.193, "structure_is_from": "the Materials Project"}, {"formula": "Bi2O3", "space_group": "P2_1/c", "share_of_atoms": 0.341, "formation_energy_eV_per_atom": -1.284, "structure_is_from": "the Materials Project"}, {"formula": "Y2Ru2O7", "space_group": "Fd-3m", "share_of_atoms": 0.25, "formation_energy_eV_per_atom": -2.457, "structure_is_from": "the Materials Project"}], "energy_above_that_mixture_meV_per_atom": 8}, "notes_on_the_results": {"notes": ["Through its 8 O, Y shares edges with 6 Bi and 6 Ru. Through its 8 O, Bi shares edges with 2 Y, 4 Bi and 6 Ru. Through its 6 O, Ru1 shares edges with 6 Bi, and corners with 6 Ru (Ru–O–Ru 132°). Through its 6 O, Ru2 shares edges with 2 Y and 4 Bi, and corners with 6 Ru (Ru–O–Ru 131 to 132°).", "The formation energy is relative to hcp Y (ferromagnetic in r²SCAN, unlike the real metal; the moments lower that metal by about 40 meV per Y atom), rhombohedral Bi, hcp Ru and O₂ molecules.", "The magnetic order is undecided, since the lowest states are too close to rank with confidence.", "A distortion to a lower symmetry shifts atoms by up to 0.02 Å, which is averaged out in the structure that is given."]}, "run_times": {"relaxation_and_ground_state": ["The learned potential PET-MAD, first guess at the structure, which DFT may not use (22 atoms): 9 s on 4 vCPUs (AMD EPYC).", "r²SCAN single point, 2 runs (22 atoms, spin-polarised): 86 s (4×4×4 k-mesh, light settings) and 7.0 min (50 k-points) on 4 vCPUs (Intel Xeon).", "r²SCAN relaxation (22 atoms, 5×5×5 k-mesh, spin-polarised, 6 steps): 62 s on 4 vCPUs (Intel Xeon 6975P-C).", "r²SCAN relaxation, 5 runs (spin-polarised): from 27 s (22 atoms, 5×5×5 k-mesh, 5 steps) to 4.0 min (44 atoms, 180 k-points, 2 steps) on 16 vCPUs (AMD EPYC), summing to 7.6 min.", "r²SCAN relaxation, 2 runs (44 atoms, 72 k-points, spin-polarised): 13 s (12 steps) and 19 s (15 steps) on one H100 GPU.", "r²SCAN single point, 21 runs: from 13 s (22 atoms, 4×4×4 k-mesh, light settings) to 3.4 min (44 atoms, 32 k-points, spin-polarised, light settings) on 4 vCPUs, summing to 22 min.", "r²SCAN single point, 2 runs (44 atoms, spin-polarised): 5 s (32 k-points, light settings) and 8 s (216 k-points) on one H100 GPU.", "r²SCAN single point (22 atoms, 432 k-points, spin-polarised): 37 s on 16 vCPUs (AMD EPYC).", "r²SCAN single point with band energies (22 atoms, 7×7×7 k-mesh, bands at 421 k-points, spin-polarised): 2.2 min on 16 vCPUs (AMD EPYC).", "r²SCAN single point with density of states (22 atoms, 4×4×4 k-mesh, 8×8×8 k-mesh for the density of states, spin-polarised): 6 s on one H100 GPU.", "r²SCAN+SOC single point with density of states (22 atoms, 4×4×4 k-mesh, 8×8×8 k-mesh for the density of states): 2.7 min on 16 vCPUs (AMD EPYC).", "Together these used 5.6 vCPU-hours and 50 s of an H100."]}}